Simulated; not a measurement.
{"formula": "BaZrS3", "space_group": "Pnma", "property": "the gap in a hybrid made for molecules, with unscreened exchange at long range", "method": {"name": "a long-range corrected hybrid, starting from the crystal as relaxed in r²SCAN+rVV10", "program": "dft", "settings": {"hybrid": "CAM-B3LYP"}, "run_in": "CAM-B3LYP", "as_run": ["The DFT code calculated the crystal as relaxed in r²SCAN+rVV10, with no atom moved, in CAM-B3LYP, which has 19% exact exchange at short range and 65% at long range, with parameters fitted to molecules."], "in_general": "CAM-B3LYP (Yanai et al., 2004) and LC-ωPBE (Vydrov and Scuseria, 2006) lack a crystal's screening. Spin–orbit coupling and zero-point motion are left out. Allowing for those, in our tests CAM-B3LYP's gaps were 1 to 3 eV too wide in semiconductors and main-group oxides, and LC-ωPBE's 4 to 5, reaching 5 and 7 with partly filled d shells. CAM-B3LYP was within about 1 eV in alkali halides and alkaline-earth fluorides. The DFT code gives the levels and the moments. Our own scripts find the band edges, taking levels between the k-mesh's points from a like hybrid of shorter range."}, "notes": ["The DFT code calculated the crystal as relaxed in r²SCAN+rVV10, with no atom moved, in CAM-B3LYP, which has 19% exact exchange at short range and 65% at long range, with parameters fitted to molecules."], "structure": {"cell": {"a": 7.098, "b": 9.993, "c": 7.011}, "sites": [["Ba", "4c", 0.0467, 0.25, 0.4902], ["Zr", "4a", 0, 0, 0], ["S", "4c", 0.4951, 0.25, 0.5633], ["S", "8d", 0.2105, 0.533, 0.7105]], "relaxed_in": "r²SCAN+rVV10", "starting_structure": "a calculated one from the Materials Project"}, "values": {"band_gap_by_CAM-B3LYP_in_eV": 4.4}, "notes_on_the_results": {"notes": ["Band gap (CAM-B3LYP): 4.40 eV, direct, at Γ. r²SCAN+rVV10's own gap is 1.33 eV, and direct."]}, "run_times": {"this_calculation": ["CAM-B3LYP single point (20 atoms, 32 k-points): 3.2 min on 32 vCPUs (Intel Xeon).", "The DFT code, double-range-separated hybrid single point with band energies (20 atoms, 32 k-points, bands at 4 k-points): 84 s on 32 vCPUs (AMD EPYC).", "Together these used 2.5 vCPU-hours."]}}